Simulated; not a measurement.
{"formula": "Sc3Hf3TaN8", "space_group": "R-3m", "property": "band gap", "method": {"name": "HSE06, without phonons or spin–orbit coupling, but for the values that name the coupling", "program": "dft", "known_error": "In our tests HSE06 closed several narrow gaps, of up to 0.3 eV, and an optical one of 0.75 eV. A zero can also be false where the real crystal has a lower symmetry."}, "notes": ["The calculation keeps the crystal's symmetry, so it could miss a gap that needs orbitals or charges to order, or atoms to pair."], "structure": {"cell": {"a": 6.332, "c": 15.565}, "sites": [["Sc", "9d", 0.5, 0, 0.5], ["Hf", "9e", 0.5, 0, 0], ["Ta", "3a", 0, 0, 0], ["N", "6c", 0, 0, 0.2514], ["N", "18h", 0.1582, 0.8418, 0.0766]], "relaxed_in": "r²SCAN", "starting_structure": "a calculated one from the Alexandria database"}, "values": {"band_gap_eV": 0.0, "band_gap_with_spin_orbit_eV": 0.0}, "ground_state": {"method": "r²SCAN", "program": "dft", "energy_above_hull_meV_per_atom": 44, "band_gap_eV": 0.0, "band_gap_with_spin_orbit_eV": 0.0, "magnetic_order": "none"}, "notes_on_the_results": {"notes": ["When HSE06 is made self-consistent with spin–orbit coupling, there is still no gap."]}, "run_times": {"this_property": ["HSE06 single point with band energies (15 atoms, 108 k-points, bands at 8 k-points): 59 s on 16 vCPUs (AMD EPYC).", "HSE06 single point (15 atoms, 108 k-points): 23 s on 16 vCPUs (AMD EPYC).", "r²SCAN+SOC single point with band energies (15 atoms, 196 k-points, with a search for the band edges over many further k-points): 49 s on 16 vCPUs (AMD EPYC).", "HSE06+SOC single point with band energies (15 atoms, 108 k-points, bands at 3 k-points): 4.0 min on 32 vCPUs (AMD EPYC).", "Together these used 2.7 vCPU-hours."]}}